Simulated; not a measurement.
{"step": "RhO(cod)* → RhO* + cod*", "abbreviations": {"cod": "1,5-cyclooctadiene, C8H12"}, "face": "Rh(111)", "about": "Part of a network of reactions for the thermal atomic layer deposition of Rh on itself. The slab was cut from the crystal at rev-vdW-DF2's lattice (a = 3.811 Å), and is 6.6 Å thick, with its lowest 50% of atoms held. In rev-vdW-DF2's tests of this slab with Cl, CO and an adatom, a finer k-mesh than the energies' moved an energy of adsorption by up to 0.01 eV (0.6%), a wider cell (where the site was the same) by 0.04 eV (2.1%), and more held layers by 0.06 eV (3.0%), where the percentages are of those energies' mean size. The clean slab has no moment in rev-vdW-DF2, but r²SCAN+rVV10 has a magnetic state that is 3 meV an atom lower, which isn't used.", "method": "Plane-wave PAW DFT in our DFT code. rev-vdW-DF2 made the structures and vibrations, from starts that learned potentials proposed, and r²SCAN+rVV10, optB88-vdW and RPBE are single points on those structures. optB88-vdW is close kin to rev-vdW-DF2, so their agreement shows little, and RPBE has no dispersion, so it binds large fragments too weakly. A star marks what is adsorbed. Each fragment is alone in its cell on a clean face, where a film that grows is crowded and rough. Energies are electronic, with no zero-point energy unless they say so. The slab is Rh100, with its lowest 50 atoms held, in a cell of 1.57 nm² by 25 Å, with a dipole correction. Its k-mesh is 2×2 shifted for structures and 3×3 for energies, which are extrapolated from a Gaussian smearing of 0.2 eV. Each energy had a search for lower electronic states. rev-vdW-DF2's also tested for a magnet, and the other methods have spin only where it found one. Wavenumbers are with the slab held still, so by the reduced mass the stretch of a bond to one of its atoms is too low, by up to about half where that atom is much the lighter. Reactants and products are each at their lowest found, and apart, from runs that aren't among those timed here. Atoms count as bonded within 1.22 times the sum of their covalent radii plus 0.1 Å, and hollows of different stacking aren't told apart.", "search": "The learned potential PET-MAD began 64 scans, and refined the lowest. Another learned potential climbed from 32 copies of the lowest tops. DFT tried 1 of the lowest paths, and a lower one may exist. Moves between sites and conformers are taken to be faster than the step. One calculator jumped between all these structures, which is the likely cause of any warning on its trajectory's energy.", "known_errors": ["Against 15 barriers of small molecules on Ru, Rh, Ir and NiAl, derived from measurements (three are those of functionals that match molecular beams, one of them RPBE), the mean absolute error was 0.41 eV (46% of the mean size) in rev-vdW-DF2, 0.50 (55%) in r²SCAN+rVV10, 0.35 (39%) in optB88-vdW and 0.16 (18%) in RPBE. On average rev-vdW-DF2 put the 7 from the gas 0.56 eV (77%) too low, the 5 splittings on the surface 0.29 eV (31%) too low and the 3 recombinations 0.28 eV (22%) too high. In rev-vdW-DF2, 29 differences between them of over 0.2 eV (0.87 on average) were 58% off, and 86% had the right sign. So rev-vdW-DF2 missed our pass mark (0.2 eV and 25%, with differences under 50% off and 85% right in sign). RPBE met it. Trends between faces are barely tested. No measured case had a halogen, a precursor or a large ligand, or was on Mo or a silicide.", "In all 26 whole reactions that were checked against tabulated enthalpies (of metal halides, carbonyls and RuO₄), all four methods put the way from the gaseous precursor to the film too far uphill, by a mean 1.6 to 1.9 eV a molecule (47% to 57% of the mean size). Their spread doesn't show this error, and how it's shared among the steps is unknown.", "A random 162 steps were searched again on PET-MAD alone, about three times as hard and from another seed. In rev-vdW-DF2 its top was over 0.1 eV lower (about 14% of a typical barrier) in 24, and that much higher in 11. Only 10 of the lower ones were converged saddles that lead to the products, and those were at most 0.5 eV lower.", "As a test of the program alone, VASP made r²SCAN+rVV10 single points on the same structures for 1099 steps of smaller fragments without spin. Its barriers differed from our DFT code's by a mean 0.004 eV (0.6% of their mean size), and by at most 0.03."], "outcome": "The top is a saddle that was converged on DFT's forces, with a negative curvature along its mode. DFT relaxations from its two sides gave the structures before and after it. Those could stop at 0.05 eV/Å, so either may be a shelf and no true minimum. It's the highest point of a path of several stages, not all of which DFT followed.", "top_above_the_reactants_eV": {"rev-vdW-DF2": 1.84, "r²SCAN+rVV10": 1.83, "optB88-vdW": 1.78, "RPBE": 2.21, "range": "0.43 eV, 22% of their mean size (0.06 eV without RPBE)"}, "reaction_energy_eV": {"rev-vdW-DF2": 1.09, "r²SCAN+rVV10": 0.95, "optB88-vdW": 1.18, "RPBE": 1.76, "range": "0.81 eV, 65% of their mean size (0.23 eV without RPBE)", "signs": "agree"}, "rates": {"about": "By transition-state theory, at kT/h over the highest in free energy of the top and the two sides, with no tunnelling, diffusion or count of equivalent paths. Where two fragments meet, a constant is per site, and is to be multiplied by both coverages. The adsorbate's atoms vibrate harmonically on a rigid slab, with imaginary modes and those under 50 cm⁻¹ raised to that, which understates the entropy of what is loosely bound.", "°C": [200, 300, 400], "forward": {"rev-vdW-DF2_zero_point_change_to_the_top_eV": -0.11, "rev-vdW-DF2_prefactor_over_the_top_at_300_°C_per_s": "6.6e+12", "log10_rate_constant_per_s": {"rev-vdW-DF2": [-5.7, -2.4, -0.1], "r²SCAN+rVV10": [-5.5, -2.3, 0.0], "optB88-vdW": [-5.1, -1.9, 0.4], "RPBE": [-9.7, -5.7, -2.9], "range": [4.6, 3.8, 3.3], "range_without_RPBE": [0.6, 0.5, 0.5]}}, "backward": {"rev-vdW-DF2_zero_point_change_to_the_top_eV": -0.01, "rev-vdW-DF2_prefactor_over_the_top_at_300_°C_per_s": "2.1e+13", "log10_rate_constant_per_s": {"rev-vdW-DF2": [5.3, 6.8, 7.8], "r²SCAN+rVV10": [4.0, 5.7, 6.8], "optB88-vdW": [7.0, 8.1, 8.9], "RPBE": [8.5, 9.4, 10.0], "range": [4.5, 3.7, 3.2], "range_without_RPBE": [3.0, 2.4, 2.1]}}}, "in_rev-vdW-DF2": {"apart": {"RhO(cod)*": "Rh to 3 Rh; O to 2 Rh", "RhO*": "Rh to 3 Rh; O to 2 Rh", "cod*": "C to 1 Rh (×4); H to 1 Rh"}, "along_the_path": {"before": {"eV_against_the_top_on_the_structures_mesh": -1.04, "parting_Rh1–C4_Å": 2.15, "bonded": "Rh to 3 Rh; C to 1 Rh (×2); O to 2 Rh"}, "top": {"eV_against_the_top_on_the_structures_mesh": 0.0, "parting_Rh1–C4_Å": 2.99, "bonded": "Rh to 3 Rh; C to 1 Rh (×2); O to 2 Rh"}, "after": {"eV_against_the_top_on_the_structures_mesh": -0.41, "parting_Rh1–C4_Å": 3.83, "bonded": "Rh to 3 Rh; C to 1 Rh (×4); O to 2 Rh"}}, "at_the_top": {"bonds_to_the_slab_Å": {"Rh1–Rh(s)": [2.44, 2.58, 2.7], "C12–Rh(s)": [2.19], "C14–Rh(s)": [2.21], "O22–Rh(s)": [1.99, 2.06]}, "own_bonds_Å": {"C2–C4": 1.34, "C4–C6": 1.5, "C6–C9": 1.53, "C9–C12": 1.51, "C12–C14": 1.43, "C14–C16": 1.52, "C2–C19": 1.5, "C16–C19": 1.53, "Rh1–O22": 1.97}, "bader_charge_e": -0.48, "bader_charges_e": {"Rh1": 0.29, "C2": -0.05, "C4": -0.06, "C6": 0.05, "C9": 0.04, "C12": -0.09, "C14": -0.09, "C16": 0.05, "C19": 0.03, "O22": -0.77}, "work_function_eV": {"clean": 5.42, "with_it": 4.49}, "d_band_centre_of_the_bonded_atoms_when_clean_eV": -1.77, "largest_move_of_a_slab_atom_Å": 0.35, "wavenumbers_cm-1": "42i 56 63 74 85 111 151 164 173 202 258 264 270 302 325 367 379 451 454 505 612 650 691 715 768 795 827 863 868 932 958 971 995 1004 1037 1097 1126 1168 1189 1219 1231 1247 1266 1304 1315 1326 1340 1349 1374 1380 1407 1419 1452 1625 2530 2734 2757 2821 2895 2916 2926 2943 2949 2960 2994 3002", "structure_Å": "Rh1 0.00 0.00 2.02; C2 -1.19 -3.56 3.08; H3 -2.20 -3.44 2.66; C4 -0.62 -2.46 3.61; H5 -1.21 -1.53 3.57; C6 0.72 -2.37 4.27; H7 0.71 -1.53 4.98; H8 0.95 -3.27 4.86; C9 1.87 -2.11 3.27; H10 1.62 -1.20 2.65; H11 2.77 -1.80 3.83; C12 2.29 -3.24 2.35; H13 3.38 -3.15 2.14; C14 1.83 -4.58 2.30; H15 2.67 -5.29 2.10; C16 0.81 -5.29 3.18; H17 0.90 -6.37 2.96; H18 1.16 -5.17 4.22; C19 -0.69 -4.97 3.09; H20 -1.09 -5.47 2.18; H21 -1.19 -5.52 3.92; O22 -1.92 0.06 1.59; Rh(s) 0.19 -1.31 -0.04; Rh(s) -1.25 1.16 0.08; Rh(s) 1.49 1.10 0.05; Rh(s) 1.49 -3.60 0.35; Rh(s) -2.55 -1.23 0.10"}}, "notes": ["Whatever has over nine atoms other than H is in a wider cell than the rest. Each energy is taken against its own cell's clean slab."], "run_times": ["a search for a fragment's poses with the learned potential PET-MAD (122 atoms): 718 s on 16 vCPUs (AMD EPYC).", "a search for a step's saddles with the learned potential PET-MAD (122 atoms): 5,575 s on 16 vCPUs (Intel Xeon).", "rev-vdW-DF2 search for a saddle and its ends in our DFT code, with the learned potential PET-MAD choosing the steps (122 atoms): 9,801 s on 16 vCPUs (Intel Xeon).", "rev-vdW-DF2 relaxation of a slab in our DFT code (100 atoms): 59 s on 16 vCPUs (AMD EPYC).", "rev-vdW-DF2 single point on a slab in our DFT code, with a search for lower electronic states, 3 runs (100 to 122 atoms): 37 to 1,163 s each on 16 vCPUs (AMD EPYC).", "r²SCAN+rVV10 single point on a slab in our DFT code, with a search for lower electronic states, 2 runs (100 to 122 atoms): 352 to 450 s each on 16 vCPUs (AMD EPYC).", "optB88-vdW single point on a slab in our DFT code, with a search for lower electronic states, 2 runs (100 to 122 atoms): 75 to 744 s each on 16 vCPUs (AMD EPYC, Intel Xeon).", "RPBE single point on a slab in our DFT code, with a search for lower electronic states, 2 runs (100 to 122 atoms): 57 to 185 s each on 16 vCPUs (AMD EPYC, Intel Xeon).", "searches for saddles and their ends with a learned potential, and not DFT (122 atoms): 17 s on one shared H100.", "rev-vdW-DF2 force constants of an adsorbate by finite differences in our DFT code, 4 runs (122 atoms): 930 to 2,617 s each on 16 vCPUs (AMD EPYC, Intel Xeon)."]}